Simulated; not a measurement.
{"formula": "PdAu6In2", "space_group": "C2/m", "property": "optical response and colour of a metal", "method": {"name": "r²SCAN", "program": "dft", "known_error": "In our tests on 21 metals, its reflectance near 633 nm missed the measured one by 4 percentage points in the median, but by 19 to 28 in copper, TiN and AuAl₂, and in an earlier test by 38 in VN."}, "notes": ["The spectrum is that of independent particles, without local fields or spin–orbit coupling. The free electrons' damping isn't calculated, but taken as 0.1 eV. The transitions between bands are smeared by 0.1 eV, and their lifetimes, which would smooth peaks and dips, are left out.", "A reflectance is a flat surface's at normal incidence, and the colour is that of its mirror reflection in daylight. They and ε are means over polarisations. The film is free-standing and has that mean ε, and the sunlight is AM1.5G. The sphere is far smaller than the wavelength, and a value for a range is a mean over photon energy.", "r²SCAN puts the filled d bands of Au too high, so any transitions from them begin too low, in a true metal by some tenths of an eV.", "The lowest plasmon is taken as the first energy at which ε₁ rises through zero with an ε₂ under 2, or under 5 if that zero is sharp."], "values": {"unscreened_plasma_energy_of_free_electrons_eV": 6.92, "least_unscreened_plasma_energy_over_polarisations_eV": 6.23, "polarisation_of_plasmon_and_onset": "in the direction in which the crystal conducts best", "lowest_plasmon_eV": null, "interband_onset_eV": null, "reflectance_percent": {"450 nm": 55, "550 nm": 63, "633 nm": 72, "650 nm": 73}, "permittivity_at_633_nm": {"ε1": -12, "ε2": 11}, "interband_ε2": {"0.5 eV": 98, "0.75 eV": 36, "1 eV": 22, "1.25 eV": 20, "1.5 eV": 13, "2 eV": 9.9, "3 eV": 8.5, "5 eV": 4.9}, "plasmonic_quality_−ε1/ε2_at_633_nm": 1.1, "colour_CIELAB": {"L*": 84, "a*": 4, "b*": 8, "C*": 9}, "sunlight_absorbed_by_an_opaque_piece_percent": 25, "daylight_through_a_10_nm_film_percent": 36, "width_of_hyperbolic_range_eV": 0.0, "absorption_of_a_small_sphere_in_water_um2_per_um3": {"400 to 700 nm": 24, "700 to 1350 nm": 2.7}, "mean_interband_ε2_from_800_to_2500_nm": 31}, "structure": {"cell": {"a": 12.855, "b": 4.035, "c": 6.559, "beta": 108.39}, "sites": [["Pd", "2a", 0, 0, 0], ["Au", "4i", 0.1055, 0, 0.6656], ["Au", "4i", 0.2216, 0, 0.3342], ["Au", "4i", 0.3305, 0, 0.0006], ["In", "4i", 0.4423, 0, 0.6866]], "relaxed_in": "r²SCAN", "starting_structure": "a calculated one from the Alexandria database"}, "ground_state": {"method": "r²SCAN", "program": "dft", "energy_above_hull_meV_per_atom": 15, "magnetic_order": "none"}, "notes_on_the_results": {"notes": ["The free electrons' plasma energy is 6.92 eV (7.5 along b, 6.9 at 39° from c and 6.2 at 21° from a). The plasmon is given for light polarised in the direction in which the crystal conducts best. That polarisation's ε₁ first rises through zero at 5.26 eV, but with an ε₂ of 4.7 that is too damped to count as a plasmon. With such a loss a zero counts only if its width is under a fifth of its energy, and this one's width is more than that energy. That polarisation has no plasmon up to 23 eV.", "For light polarised in the direction in which the crystal conducts best, the ε₂ of the transitions between bands is already over 1 at 0.3 eV, the lowest energy that is looked at, so no onset is given.", "At 633 nm, depending on the polarisation, the reflectance runs from 69 to 75%, a contrast of 6 points.", "The absorption of a small sphere of it in water has no strong, clear peak between 0.5 and 5 eV, but rises to 76 μm² per μm³ by 5 eV. The sphere's plasmon needs ε₁ near −3.5 and a small ε₂.", "From 5.44 eV to 5.86 eV, ε₁ is negative for one polarisation and positive for another, and that is the widest of several such stretches. But to count as hyperbolic it has to be larger in size than ε₂ in both, and no such range is 0.05 eV wide. Within that stretch it comes nearest at 5.64 eV, where ε is −0.10 + 5.1i at 44° from a and 0.35 + 4.9i along b.", "The remaining notes are on the crystal's structure and ground state.", "Another structure of this formula, one from Alexandria in space group C2/m too but with its atoms arranged differently, lies 11 meV per atom below the crystal."]}, "run_times": {"this_property": ["r²SCAN single point with independent-particle optics (9 atoms, 432 k-points, 134 bands, k·p interpolation between the k-points): 50 s on 16 vCPUs (AMD EPYC)."]}}